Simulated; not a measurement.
{"material": "amorphous C₃₈Si₃₇H₂₅ at 1.793 g/cm³", "nominal_atomic_percent": {"C": 38.0, "H": 25.0, "Si": 37.0}, "how_its_cells_were_made": "Learned potentials (NEPs) cooled 6 melts of about 120 atoms (starting temperature 3200 to 3600 K) at 7 to 7.9 K/ps, at the stated density. Of several coolings of each, the amorphous one of lowest energy was annealed by the learned potential PET-MAD. The amorphous ones were 6 from the NEP fitted to PBEsol. VASP, in r²SCAN+rVV10 without spin, then relaxed each glass's atoms at 0 K. Springs hindered gas molecules from forming while it was hot. The density is an input. So fast a quench leaves far more dangling bonds than a real film has, and the composition may really crystallise or unmix.", "cell": "Number 1 of 6. One cell's values scatter about the glass's.", "atoms_in_the_cell": {"C": 46, "H": 30, "Si": 45}, "structure": {"method": "A learned potential's quench, last relaxed in r²SCAN+rVV10 by our DFT code.", "cubic_cell_side_angstrom": 11.959, "positions_angstrom": {"C": [[2.44, 4.94, 11.39], [0.73, 0.63, 5.48], [6.12, 2.02, 5.81], [7.97, 1.62, 3.46], [5.32, 6.85, 8.63], [4.34, 7.23, 0.22], [2.84, 4.92, 8.38], [2.21, 9.56, 5.28], [7.66, 8.54, 5.25], [4.02, 11.9, 5.24], [3.27, 7.34, 3.43], [5.91, 6.97, 11.55], [8.61, 8.01, 0.48], [3.04, 2.3, 6.59], [6.8, 4.43, 3.9], [2.91, 4.89, 5.33], [0.67, 6.54, 4.43], [6.33, 7.15, 2.48], [6.33, 2.92, 1.34], [9.97, 4.03, 3.36], [5.47, 6.75, 5.48], [5.14, 0.59, 8.15], [0.25, 3.39, 1.26], [2.86, 7.37, 6.78], [2.68, 4.84, 2.3], [5.44, 4.19, 7.09], [1.26, 7.18, 7.27], [2.6, 7.69, 9.69], [5.02, 4.21, 10.68], [5.21, 0.29, 2.4], [5.04, 0.65, 11.28], [1.0, 3.33, 4.2], [5.04, 9.74, 9.94], [6.76, 11.35, 5.18], [6.18, 9.8, 0.82], [5.09, 9.51, 6.94], [8.14, 7.35, 4.81], [5.08, 9.47, 3.87], [2.36, 11.38, 7.63], [0.39, 4.05, 6.79], [3.37, 2.4, 0.68], [4.13, 2.66, 3.64], [8.07, 9.68, 2.83], [2.79, 2.08, 9.68], [2.3, 10.0, 8.32], [4.22, 5.03, 1.97]], "H": [[7.98, 3.88, 6.23], [1.67, 7.6, 0.26], [9.5, 10.74, 5.03], [7.18, 0.35, 0.86], [0.9, 7.07, 1.85], [11.94, 0.2, 6.14], [2.62, 9.99, 11.13], [8.73, 8.82, 2.99], [9.19, 7.25, 4.51], [11.47, 3.5, 0.47], [0.32, 0.66, 4.46], [8.65, 1.19, 6.1], [7.44, 5.51, 9.81], [2.48, 0.67, 2.64], [2.19, 0.07, 11.51], [0.2, 5.51, 9.21], [10.02, 5.11, 3.49], [7.25, 8.83, 8.54], [11.58, 6.71, 4.18], [11.79, 8.52, 9.29], [7.11, 11.52, 9.79], [7.31, 2.42, 8.39], [7.49, 6.03, 7.22], [7.82, 5.37, 0.9], [8.78, 7.94, 11.36], [1.69, 2.09, 9.63], [2.69, 9.92, 2.55], [9.55, 7.74, 0.96], [8.82, 10.81, 0.18], [11.26, 3.96, 6.76]], "Si": [[11.63, 3.4, 2.9], [6.01, 5.96, 7.15], [5.44, 3.77, 2.72], [3.24, 9.25, 6.9], [1.19, 8.44, 8.68], [1.04, 5.31, 8.01], [6.74, 6.28, 4.13], [3.25, 9.17, 3.71], [7.27, 6.75, 0.91], [5.76, 8.72, 8.52], [2.22, 11.43, 5.8], [5.62, 11.66, 9.76], [2.74, 3.81, 3.81], [6.0, 5.78, 10.09], [3.19, 9.48, 9.86], [1.01, 4.89, 5.25], [2.53, 6.85, 11.3], [3.49, 6.66, 8.42], [5.33, 11.37, 6.57], [6.04, 2.25, 7.64], [3.22, 3.96, 9.93], [3.18, 1.16, 11.28], [3.23, 1.02, 8.08], [3.71, 1.45, 2.3], [8.15, 10.23, 4.65], [6.31, 9.0, 2.58], [5.42, 8.75, 11.49], [1.23, 2.42, 5.89], [7.52, 1.05, 5.13], [1.76, 6.43, 2.85], [8.35, 3.38, 3.35], [5.26, 11.3, 4.01], [5.22, 2.64, 11.9], [3.59, 4.06, 6.87], [4.54, 6.83, 2.13], [5.79, 8.61, 5.45], [5.71, 11.61, 0.78], [4.17, 5.13, 0.11], [1.99, 3.79, 0.89], [8.11, 9.76, 0.97], [6.76, 1.42, 2.21], [3.68, 6.52, 5.16], [1.31, 7.89, 5.6], [4.33, 1.77, 5.27], [6.61, 3.74, 5.64]]}}, "density": {"method": "It's an input.", "g_per_cm3": 1.79}, "pressure": {"method": "The static pressure at that density, in r²SCAN+rVV10 by our DFT code.", "known_error": "It was within 1.5 GPa of VASP's in 19 films. It depends on the quench, and isn't a prediction of a deposited film's stress.", "gpa": -1.1}, "thermal_conductivity": {"method": "Calculated by the harmonic theory of Allen and Feldman, in r²SCAN+rVV10 without spin, by our plane-wave PAW DFT code. That relaxed the cell's atoms again at its volume, to 0.003 eV/Å, and found its force constants by perturbation theory, at 500 eV and the k-point (¼, ¼, ¼). They were interpolated to 4×4×4 wavevectors. The long-ranged forces of the Born charges are left out in this cell, and the levels there are smeared by 0.05 eV. A mode's diffusivity sums its couplings to the others by the heat flux, and we gave that sum's delta function a Gaussian's standard deviation of 1.8 meV, which is four spacings of the lower half of the modes. The modes have Bose–Einstein statistics, and the structure is frozen at every temperature. Anharmonicity, the long free paths of sound waves, any electrons' heat and a film's interfaces are left out.", "known_error": "It failed its check, and can read far too low. For 17 films of silicon nitride, silicon and carbon at room temperature, it gave a median 0.7 of the measured value, and 0.4 to 1.0 for eight in ten. It told them apart no better than one constant does. Hydrogenated silicon came out at a third of the measured value, and a bulk diamond-like carbon at under a tenth. Three carbon films read 0.8 to 1.5 at room temperature, and 0.4 to 0.9 at 100 K.", "cautions": ["Some of these results are doubtful; see the notes after them."], "at_300_k_w_per_m_k": 0.641, "along_x_y_and_z_at_300_k_w_per_m_k": [0.197, 0.951, 0.776], "by_temperature_w_per_m_k": {"100 K": 0.29, "150 K": 0.421, "200 K": 0.518, "250 K": 0.589, "300 K": 0.641, "400 K": 0.71, "500 K": 0.751, "600 K": 0.776}, "notes_on_the_results": {"cautions": ["In this cell, halving or doubling the Gaussian changes the value at 100 K by 22%.", "Its response to a field was very uneven, or off by over 10% by the program's estimate, so it was run again without the field."]}}, "notes_on_the_results": {"remarks": ["The cells that count have small voids, as 4% of their volume lies over 2.5 Å from any atom."]}, "run_times": ["r²SCAN+rVV10 relaxation, perturbation theory with a field and Allen–Feldman sums in our DFT code (121 atoms): 1,998 s on 16 vCPUs (AMD EPYC).", "r²SCAN+rVV10 relaxation, perturbation theory and Allen–Feldman sums in our DFT code (121 atoms): 1,232 s on 16 vCPUs (AMD EPYC)."]}